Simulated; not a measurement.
{"subject": "3C-SiC with Cd on 6.25% of the Si sites (3.0×10²¹ cm⁻³)", "series": ["Dopants on 6.25% of the Si sites of 3C-SiC (3.0×10²¹ cm⁻³)", "Cd on Si in 3C-SiC"], "host": {"name": "3C-SiC", "space_group": "F-43m", "conventional_vectors_ang": {"a": [4.357, 0.0, 0.0], "b": [0.0, 0.0, 4.357], "c": [0.0, -4.357, 0.0]}, "about": "Its lattice was relaxed beforehand in our DFT code, with r²SCAN.", "conduction_edge_at": "X", "valence_edge_at": "Γ"}, "cell": {"about": "One neutral dopant in a periodic cell with the undoped lattice, so the dopants form an ordered array, all of them substitutional, with no pairs, clusters or compensating defects. It doesn't show whether so much can be dissolved, or how much of it would be active in a real sample. In particular, one neutral dopant can't form a negative DX centre by taking another's electron.", "formula": "Si15C16Cd", "nearest_dopants_apart_ang": 7.5, "vectors_ang": [[-4.357, 4.357, 4.357], [4.357, -4.357, 4.357], [4.357, 4.357, -4.357]]}, "structure": {"method": "r²SCAN in VASP 6.6.1 (our patched build), on a k-mesh of 4×4×4, shifted off Γ, with our own optimiser. PBEsol first relaxed 6 starts with no symmetry in a cell of 64 atoms: the dopant on its site, with its neighbours moved out or in, with a bond broken in either of two ways, and shaken. r²SCAN then relaxed the lowest few there, each with the symmetry that it nearly had, and the best once more with no symmetry and a bond stretched. The lowest, and up to three others that might be lower at this concentration, were then relaxed in this cell. A form with less symmetry is taken only if it's lower by about 0.03 eV. In r²SCAN, a dopant whose valence differs from the replaced atom's began with a moment, and unless one is given lost it, or was lower without it. A hybrid's own relaxation, which wasn't run, might trap a carrier that this leaves free.", "site": "Si site, beside 4 C", "point_group": "-43m", "keeps_the_site's_symmetry": true, "dopant's_move_ang": 0.0, "bonds_ang": ["C 2.154", "C 2.154", "C 2.154", "C 2.154"], "moment_bohr_magnetons": 2.0, "the_replaced_atom's_bonds_ang": ["C 1.887", "C 1.887", "C 1.887", "C 1.887"], "atoms_near_the_dopant_ang": ["Cd 0.000 0.000 0.000", "C 1.244 -1.244 -1.244", "C -1.244 -1.244 1.244", "C -1.244 1.244 -1.244", "C 1.244 1.244 1.244", "Si -0.003 -2.200 2.200", "Si -0.003 2.200 -2.200", "Si -2.200 -0.003 2.200", "Si 2.200 2.200 0.003", "Si 2.200 0.003 2.200", "Si -2.200 2.200 -0.003", "Si 0.003 2.200 2.200", "Si 0.003 -2.200 -2.200", "Si 2.200 -0.003 -2.200", "Si 2.200 -2.200 -0.003", "Si -2.200 0.003 -2.200", "Si -2.200 -2.200 0.003", "C 1.071 -3.264 1.071", "C 1.071 1.071 -3.264", "C -3.264 -1.071 -1.071", "C 3.264 1.071 -1.071", "C 3.264 -1.071 1.071", "C 1.071 3.264 -1.071", "C 1.071 -1.071 3.264", "C -3.264 1.071 1.071", "C -1.071 3.264 1.071", "C -1.071 1.071 3.264", "C -1.071 -1.071 -3.264", "C -1.071 -3.264 -1.071"]}, "lattice_strain": {"method": "r²SCAN in VASP 6.6.1 (our patched build): the doped cell's stress, less the undoped cell's and corrected for the plane waves' cutoff and the forces left on its atoms, over the host's stiffness. This is the strain that would free the cell, to first order, averaged over the dopant's orientations. It includes the free carriers' own effect. The bands below are at the undoped lattice, and the gap's further change is the undoped host's under this strain, in r²SCAN.", "known_error": "Against measured lattices, for 17 dopants in Si, Ge, diamond, GaAs, GaSb and two oxides, the median error in the strain over the dopants' density was 0.25 Å³, or 9%, with every sign right, which passed our check. In those oxides, Nb's in SrTiO₃ was 1% too large, and Sn's in In₂O₃ 37% too small. It has no layered host.", "mean_linear_strain_percent": 1.042, "linear_strain_over_the_dopants'_density_ang3": 3.45, "gap's_further_change_eV": 0.02}, "bands": {"method": "Each method is a self-consistent run in VASP 6.6.1 (our patched build) on the structure above, with a Gaussian smearing of 0.08 eV and no spin–orbit coupling. Our own script unfolds its orbitals by projecting them on the host's Bloch states. A doped cell's band edge is where most of the weight of the host's edge state has gone, so the dopant's own states may lie in the gap beyond it. Where the dopant splits degenerate states, an edge or valley is the mean of those that fold onto one k-point of the cell. Changes are from the same cell with no dopant, and an edge's own shift is against the mean potential at the cores of the host's atoms beyond the dopant's neighbours. A share on an atom is that of the weight within all the atoms' spheres. Carriers count as free where over half of their orbital (or 35%, if that gives a whole number of them) lies on the host's few states nearest the edge, or nearly all on its nearest dozen, and the edge itself holds some. Two filled orbitals that share one such state evenly count as one. The plane waves reach 430 eV, with the PAW files C_GW, Cd_GW and Si_GW. Levels are from the doped cell's valence edge, and their ranges are over the k-points that were run. The dopant's own are the states with over a quarter of their weight on it, within the energies that were looked at. For these levels, an edge that isn't well defined is taken as the undoped cell's, aligned by the potential at the cores, or, in a cell with no free carriers or partly filled band, as its lowest empty level, if that is higher.", "known_error": "Which of a dopant's carriers are bound, and its own levels, weren't checked against measurements, and one dopant in a cell can't be a mixture of charge states. Mo on 6.25% of In₂O₃'s In sites has no free electrons here in HSE06, though measured Mo-doped films have 2 to 5×10²⁰ cm⁻³. In our tests on F in ZnO and Al in Si, a cutoff of 620 eV with finer grids moved the meta-GGAs' change of gap, Fermi level and mass by at most 1%. For Al in 54 atoms of Si, a finer k-mesh moved HSE06's by 3%, 1% and under 1%. The array's shape matters. For 147 dopants in two shapes of cell, scaled to one concentration, r²SCAN's change of gap differed by a median of 0.012 eV (28% of it), and for one in ten by over 0.04 eV, or more than its own size.", "HSE06, a screened hybrid": {"k_mesh": "3×3×3, through Γ", "spin": "It was started with a moment, and the array's moments are all parallel. An edge's level is the two spins' mean.", "outcome": "The dopant mixes so strongly with the host's valence band that its holes are neither clearly free nor clearly bound, so they are given no number, Fermi level or mass.", "moment_bohr_magnetons": {"in_the_dopant's_sphere": 0.2, "in_its_neighbours'": 0.72}, "undoped_gap_eV": 2.223, "conduction_edge": {"shift_eV": 0.355, "weight_kept_percent": 86, "on_the_dopant_percent": 7.1, "minority_spin_over_majority_eV": 0.054}, "valence_edge": {"note": "It isn't well defined, since the dopant spreads its weight over levels that lie well apart.", "split_in_the_majority_spin_between": [{"shift_eV": -0.645, "weight_percent": 33}, {"shift_eV": 0.25, "weight_percent": 57}]}, "gap_between_the_cell's_filled_and_empty_bands_at_the_k_points_run_eV": -0.376, "impurity_bands_in_the_gap": [{"spin": "majority", "mean_eV": 0.07, "range_eV": [-0.15, 0.25], "filled_percent": 100, "on_the_dopant_percent": 14, "on_its_neighbours_percent": 36, "can_hold_electrons": 1}, {"spin": "minority", "mean_eV": 0.64, "range_eV": [0.45, 1.24], "filled_percent": 94, "on_the_dopant_percent": 21, "on_its_neighbours_percent": 44, "can_hold_electrons": 1}, {"spin": "minority", "mean_eV": 1.02, "range_eV": [0.86, 1.24], "filled_percent": 3, "on_the_dopant_percent": 19, "on_its_neighbours_percent": 40, "can_hold_electrons": 2}], "energies_looked_at_eV": [-1.2, 6.1], "notes": ["The cell's own gap is negative, as its filled and empty bands overlap."]}, "r²SCAN, a meta-GGA": {"k_mesh": "6×6×6, shifted off Γ", "spin": "It was started with a moment, and the array's moments are all parallel. An edge's level is the two spins' mean.", "outcome": "The dopant mixes so strongly with the host's valence band that its holes are neither clearly free nor clearly bound, so they are given no number, Fermi level or mass.", "moment_bohr_magnetons": {"in_the_dopant's_sphere": 0.19, "in_its_neighbours'": 0.7}, "undoped_gap_eV": 1.72, "conduction_edge": {"shift_eV": 0.364, "weight_kept_percent": 85, "on_the_dopant_percent": 7.6, "split_in_the_minority_spin_between": [{"shift_eV": -0.869, "weight_percent": 7}, {"shift_eV": 0.391, "weight_percent": 85}], "minority_spin_over_majority_eV": 0.053}, "valence_edge": {"note": "It isn't well defined, since the dopant spreads its weight over levels that lie well apart.", "split_in_the_majority_spin_between": [{"shift_eV": -0.605, "weight_percent": 36}, {"shift_eV": 0.276, "weight_percent": 53}]}, "impurity_bands_in_the_gap": [{"spin": "majority", "mean_eV": 0.1, "range_eV": [-0.09, 0.28], "filled_percent": 100, "on_the_dopant_percent": 14, "on_its_neighbours_percent": 37, "can_hold_electrons": 1}, {"spin": "minority", "mean_eV": 0.29, "range_eV": [0.12, 0.85], "filled_percent": 90, "on_the_dopant_percent": 21, "on_its_neighbours_percent": 43, "can_hold_electrons": 1}, {"spin": "minority", "mean_eV": 0.66, "range_eV": [0.49, 0.85], "filled_percent": 5, "on_the_dopant_percent": 18, "on_its_neighbours_percent": 40, "can_hold_electrons": 2}], "energies_looked_at_eV": [-1.4, 5.6]}, "TASK, a meta-GGA made for band gaps": {"k_mesh": "6×6×6, shifted off Γ", "spin": "It was started with a moment, and the array's moments are all parallel. An edge's level is the two spins' mean.", "outcome": "The dopant mixes so strongly with the host's valence band that its holes are neither clearly free nor clearly bound, so they are given no number, Fermi level or mass.", "moment_bohr_magnetons": {"in_the_dopant's_sphere": 0.2, "in_its_neighbours'": 0.75}, "undoped_gap_eV": 1.99, "conduction_edge": {"shift_eV": 0.38, "weight_kept_percent": 86, "on_the_dopant_percent": 7.7, "minority_spin_over_majority_eV": 0.041}, "valence_edge": {"note": "It isn't well defined, since the dopant spreads its weight over levels that lie well apart.", "split_in_the_majority_spin_between": [{"shift_eV": -0.644, "weight_percent": 37}, {"shift_eV": 0.294, "weight_percent": 52}]}, "impurity_bands_in_the_gap": [{"spin": "majority", "mean_eV": 0.12, "range_eV": [-0.09, 0.29], "filled_percent": 100, "on_the_dopant_percent": 15, "on_its_neighbours_percent": 38, "can_hold_electrons": 1}, {"spin": "minority", "mean_eV": 0.29, "range_eV": [0.1, 0.89], "filled_percent": 90, "on_the_dopant_percent": 21, "on_its_neighbours_percent": 43, "can_hold_electrons": 1}, {"spin": "minority", "mean_eV": 0.68, "range_eV": [0.49, 0.89], "filled_percent": 5, "on_the_dopant_percent": 18, "on_its_neighbours_percent": 40, "can_hold_electrons": 2}], "energies_looked_at_eV": [-1.2, 5.9]}, "LAK, a meta-GGA made for gaps and bonding": {"k_mesh": "6×6×6, shifted off Γ", "spin": "It was started with a moment, and the array's moments are all parallel. An edge's level is the two spins' mean.", "outcome": "The dopant mixes so strongly with the host's valence band that its holes are neither clearly free nor clearly bound, so they are given no number, Fermi level or mass.", "moment_bohr_magnetons": {"in_the_dopant's_sphere": 0.21, "in_its_neighbours'": 0.72}, "undoped_gap_eV": 2.134, "conduction_edge": {"shift_eV": 0.319, "weight_kept_percent": 88, "on_the_dopant_percent": 7.2, "minority_spin_over_majority_eV": 0.022}, "valence_edge": {"note": "It isn't well defined, since the dopant spreads its weight over levels that lie well apart.", "split_in_the_majority_spin_between": [{"shift_eV": -0.593, "weight_percent": 40}, {"shift_eV": 0.352, "weight_percent": 50}]}, "impurity_bands_in_the_gap": [{"spin": "majority", "mean_eV": 0.13, "range_eV": [-0.08, 0.35], "filled_percent": 100, "on_the_dopant_percent": 16, "on_its_neighbours_percent": 39, "can_hold_electrons": 2}, {"spin": "minority", "mean_eV": 0.41, "range_eV": [0.24, 0.96], "filled_percent": 90, "on_the_dopant_percent": 22, "on_its_neighbours_percent": 44, "can_hold_electrons": 1}, {"spin": "minority", "mean_eV": 0.76, "range_eV": [0.61, 0.96], "filled_percent": 5, "on_the_dopant_percent": 19, "on_its_neighbours_percent": 41, "can_hold_electrons": 2}], "energies_looked_at_eV": [-1.4, 6.0]}}, "run_times": ["PBEsol relaxation of a doped cell in VASP, 6 runs (64 atoms): 123 to 278 s each on 8 vCPUs (AMD EPYC, Intel Xeon).", "r²SCAN relaxation of a doped cell in VASP (64 atoms): 478 s on 16 vCPUs (AMD EPYC).", "r²SCAN relaxation of a doped cell in VASP (64 atoms): 1,067 s on 32 vCPUs (Intel Xeon).", "r²SCAN relaxation of a doped cell in VASP (32 atoms): 544 s on 8 vCPUs (AMD EPYC).", "r²SCAN stress of the doped cell in VASP (32 atoms): 496 s on 8 vCPUs (Intel Xeon).", "r²SCAN stress of the undoped cell in VASP (32 atoms): 257 s on 8 vCPUs (AMD EPYC).", "r²SCAN bands of the doped cell in VASP (32 atoms): 292 s on 16 vCPUs (Intel Xeon).", "r²SCAN bands of the undoped cell in VASP (32 atoms): 151 s on 16 vCPUs (AMD EPYC).", "TASK bands of the doped cell in VASP (32 atoms): 292 s on 16 vCPUs (AMD EPYC).", "TASK bands of the undoped cell in VASP (32 atoms): 304 s on 8 vCPUs (AMD EPYC).", "TASK bands of the undoped cell with carriers in a uniform background in VASP (32 atoms): 198 s on 8 vCPUs (AMD EPYC).", "LAK bands of the doped cell in VASP (32 atoms): 257 s on 16 vCPUs (Intel Xeon).", "LAK bands of the undoped cell in VASP (32 atoms): 154 s on 16 vCPUs (AMD EPYC).", "HSE06 bands of the doped cell in VASP (32 atoms): 1,433 s on 32 vCPUs (Intel Xeon).", "HSE06 bands of the undoped cell in VASP (32 atoms): 798 s on 32 vCPUs (AMD EPYC)."]}